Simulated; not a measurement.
{"formula": "Mn2ZrGe4O12", "space_group": "P4/nbm", "property": "orbital make-up of the electronic states", "method": {"name": "r²SCAN+U (U = 1.7 eV on Mn), with Löwdin's projections of the states", "program": "our DFT code", "known_error": "In our tests on eleven compounds of Cr to Ni, VASP's U, which acts on other orbitals than our DFT code's, gave the d states 1 to 9 points more of the valence edge, in one made the lowest empty state another band's, and moved the d states' centre up by up to 0.4 eV and the anion's p down by up to 0.6 in the five where those were compared, while another choice of orbitals often changes a share by 10 to 60% of itself."}, "notes": ["Our DFT code projects the states on free atoms' orbitals, made orthogonal by Löwdin's method, and our own script averages over energy, so counts and shares are approximate.", "A shell's centre is the mean energy of the middle 80% of its filled states, over all its element's atoms, and its marks are the means around their 10% and 90% points. Its count includes its share of the bonds, so a formally empty shell has one too.", "What a shell has below the lowest energy that is counted, as in the 2s bands of N, O and F, is left out, so its count can be short.", "Energies are from the valence-band top, and states are counted down to −12 eV, or −17 for Ge 4s. A shell may have gaps between its marks, so its centre is a mean and needn't be a level. Weight in a distant band can pull a mark far out, and the centre too.", "The U lowers the filled states of the shell that it acts on and raises the empty ones, so these figures depend on its size.", "The shares of the highest filled and the lowest empty state are means over any states that are degenerate with them. Those within 0.3 eV can differ, since a flatter band nearby can outweigh that state.", "The remaining notes are on the crystal's structure and ground state.", "In our tests on oxides of divalent Mn or Ni, the gap in r²SCAN with a U was mostly too narrow, by up to 1.8 eV.", "r²SCAN+U can choose the wrong magnetic order, or give one to a crystal that really has none."], "caution": "Some of these results are doubtful; see the notes after them.", "structure": {"origin_choice": 2, "cell": {"a": 9.684, "c": 4.866}, "sites": [["Mn", "4e", 0, 0, 0], ["Zr", "2a", 0.25, 0.25, 0], ["Ge", "8l", 0.5165, 0.25, 0.5], ["O", "8m", 0.1264, 0.8736, 0.3361], ["O", "16n", 0.073, 0.1683, 0.2374]], "relaxed_in": "r²SCAN+U (U = 1.7 eV on Mn)", "starting_structure": "a calculated one from the Open Quantum Materials Database"}, "values": {"filled_shells": {"Mn 3d": {"electrons_per_atom": 5.2, "centre_eV": -2.47, "lower_mark_eV": -5.0, "upper_mark_eV": -0.5}, "Zr 4d": {"electrons_per_atom": 1.7, "centre_eV": -5.0, "lower_mark_eV": -7.2, "upper_mark_eV": -2.9}, "Ge 4s": {"electrons_per_atom": 0.5, "centre_eV": -8.96, "lower_mark_eV": -10.0, "upper_mark_eV": -6.4}, "Ge 4p": {"electrons_per_atom": 1.0, "centre_eV": -5.91, "lower_mark_eV": -7.6, "upper_mark_eV": -3.8}, "O 2p": {"electrons_per_atom": 5.1, "centre_eV": -4.19, "lower_mark_eV": -7.3, "upper_mark_eV": -2.1}}, "shares_within_0.3_eV_of_the_valence_band_top_percent": {"Mn 3d": 55, "O 2p": 36, "Ge 4p": 2, "Zr 4d": 1, "Ge 4s": 1, "the rest": 5}, "shares_within_0.3_eV_of_the_conduction_band_bottom_percent": {"Ge 4s": 30, "O 2p": 14, "Ge 4p": 2, "Mn 3d": 2, "Zr 4d": 1, "the rest": 52}, "shares_of_the_highest_filled_state_percent": {"Mn 3d": 55, "O 2p": 38, "Ge 4p": 2, "the rest": 5}, "shares_of_the_lowest_empty_state_percent": {"Ge 4s": 30, "O 2p": 11, "Mn 3d": 1, "Ge 4p": 1, "the rest": 57}}, "ground_state": {"method": "r²SCAN+U", "program": "our DFT code", "energy_above_hull_meV_per_atom": 0, "magnetic_order": "antiferromagnetic"}, "notes_on_the_results": {"notes": ["The rest of the states lies in shells that aren't named, such as most elements' outer s, or in no orbital, as between the atoms. At the conduction-band bottom it is so large that the named shells are a poor description. Most metals' empty p shells aren't projected on, so their neighbours' counts and shares take in part of that weight."]}, "run_times": {"this_property": ["Our DFT code, r²SCAN+U single point with density of states (38 atoms, 45 k-points, 432-point k-mesh for the density of states, spin-polarised): 2.6 min on 16 vCPUs (AMD EPYC)."]}}